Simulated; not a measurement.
{"formula": "Ag2InSbS4", "space_group": "Pmn2_1", "property": "surface energy and band edges", "of": {"face": "(0 1 0)", "termination": "Ag2S2, with Sb at 0.47 Å beneath it as cut"}, "method": {"name": "r²SCAN+rVV10 on a slab, with HSE06 for the band edges that are marked so", "program": "dft", "known_error": "In our tests on ten faces, ionisation energies were on average 0.4 eV off in HSE06 and 0.8 in r²SCAN, and up to 1.1 and 1.7 too low (MgO), and seven faces' affinities 0.3 and 0.4 eV off on average, and up to 0.9 and 1.2; the surface energy is untested."}, "notes": ["The cut breaks 6.8 Ag–S (2.60 Å) bonds per nm², for the two new faces together.", "The slab is bare and stoichiometric. A learned potential (PET-OMat) chose its cut and starting positions, from which r²SCAN+rVV10 relaxed it, with its middle held. A reconstruction may have been missed.", "The values leave out spin–orbit coupling.", "The remaining notes are on the crystal's structure and ground state.", "r²SCAN+rVV10 puts Cu's and Ag's filled d levels too high, so such a compound's gap is typically 0.6 to 1.1 eV too narrow, and can close."], "values": {"surface_energy_J_per_m2": 0.32, "ionisation_energy_eV": 5.85, "electron_affinity_eV": 4.48, "ionisation_energy_hse06_eV": 6.27, "electron_affinity_hse06_eV": 4.28, "gap_at_face_eV": 1.37, "tensile_surface_stress_averaged_over_directions_N_per_m": 0.4, "outer_atoms_move_out_from_slab_middle_A": {"S": 0.13, "Ag": -0.54}}, "structure": {"cell": {"a": 9.41, "b": 6.481, "c": 6.256}, "sites": [["Ag", "4b", 0.2433, 0.1893, 0], ["In", "2a", 0, 0.3536, 0.4957], ["Sb", "2a", 0, 0.7341, 0.0232], ["S", "2a", 0, 0.3559, 0.0919], ["S", "2a", 0, 0.7183, 0.625], ["S", "4b", 0.2269, 0.1987, 0.5927]], "relaxed_in": "r²SCAN+rVV10", "starting_structure": "a calculated one from the Alexandria database", "slab": {"atoms": 48, "thickness_A": 19.4, "surface_cell": {"a": 6.26, "b": 9.41, "gamma": 90.0}}}, "ground_state": {"method": "r²SCAN+rVV10", "program": "dft", "energy_above_hull_meV_per_atom": 71, "magnetic_order": "none"}, "run_times": {"this_property": ["The learned potential PET-OMat, first guess at the structure, which DFT may not use (16 atoms): 9 s on 4 vCPUs (AMD EPYC).", "The learned potential PET-OMat, screening and relaxations of candidate slabs, 3 runs (at most 128 atoms): from 86 s (1 face) to 6.7 min (12 faces) on 16 vCPUs (AMD EPYC), summing to 9.7 min.", "r²SCAN+rVV10 relaxation in a fixed cell, 8 runs (cell with vacuum): from 16 s (32 atoms, 6 k-points, 7 steps) to 68 s (96 atoms, 6 k-points, 5 steps) on 16 vCPUs, summing to 6.0 min.", "r²SCAN+rVV10 single point, 15 runs: from 7 s (32 atoms, 24 k-points) to 3.3 min (96 atoms, 45 k-points, cell with vacuum) on 16 vCPUs, summing to 15 min.", "r²SCAN+rVV10 single point, 3 runs: from 22 s (16 atoms, 48 k-points) to 39 s (32 atoms, 4 k-points, cell with vacuum) on 4 vCPUs (Intel Xeon), summing to 84 s.", "r²SCAN+rVV10 single point with band energies, 4 runs (bands at 14 k-points, cell with vacuum): from 32 s (48 atoms, 12 k-points) to 6.5 min (96 atoms, 8 k-points) on 16 vCPUs, summing to 11 min.", "r²SCAN+rVV10 single point with band energies, 2 runs (16 atoms, bands at 1 k-point): 25 s (24 k-points) and 38 s (54 k-points) on 4 vCPUs (Intel Xeon).", "HSE06 single point with band energies (16 atoms, 54 k-points, bands at 9 k-points): 90 s on 16 vCPUs (Intel Xeon).", "HSE06 single point, 2 runs (cell with vacuum): 33 s (32 atoms, 4 k-points) and 65 s (64 atoms, 2 k-points) on 16 vCPUs (AMD EPYC).", "Together these used 12 vCPU-hours.", "These runs were for 5 cuts of its faces together."]}}